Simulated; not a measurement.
{"step": "CH3C(CH3)NC(CH3)N* → CH3C(CH3)N* + CH3CN*", "face": "CoSi(100)", "about": "Part of a network of reactions for the thermal atomic layer deposition of CoSi on itself. The slab was cut from the crystal at rev-vdW-DF2's lattice (a = 4.419 Å), and is 7.5 Å thick, with its lowest 50% of atoms held and Co and Si outermost. In rev-vdW-DF2 it had the lowest surface energy, by only 1 to 3%, of 29 endings of 6 low-index faces that aren't polar, each in its smallest cell, at chemical potentials midway between those of the film's equilibria with its two neighbouring solids. In rev-vdW-DF2's tests of this slab with Cl, CO and an adatom, a finer k-mesh than the energies' moved an energy of adsorption by up to 0.008 eV (0.5%), a wider cell (where the site was the same) by 0.005 eV (0.3%), and more held layers by 0.01 eV (0.7%), where the percentages are of those energies' mean size. The clean slab has no moment in rev-vdW-DF2, but r²SCAN+rVV10 has a magnetic state that is 20 meV an atom lower, which isn't used.", "method": "Plane-wave PAW DFT in our DFT code. rev-vdW-DF2 made the structures and vibrations, from starts that learned potentials proposed, and r²SCAN+rVV10, optB88-vdW and RPBE are single points on those structures. optB88-vdW is close kin to rev-vdW-DF2, so their agreement shows little, and RPBE has no dispersion, so it binds large fragments too weakly. A star marks what is adsorbed. Each fragment is alone in its cell on a clean face, where a film that grows is crowded and rough. Energies are electronic, with no zero-point energy unless they say so. The slab is Co48Si48, with its lowest 48 atoms held, in a cell of 1.17 nm² by 25 Å, with a dipole correction. Its k-mesh is 2×2 shifted for structures and 3×3 for energies, which are extrapolated from a Gaussian smearing of 0.2 eV. Each energy had a search for lower electronic states. rev-vdW-DF2's also tested for a magnet, and the other methods have spin only where it found one. Wavenumbers are with the slab held still, so by the reduced mass the stretch of a bond to one of its atoms is too low, by up to about half where that atom is much the lighter. Reactants and products are each at their lowest found, and apart, from runs that aren't among those timed here. Atoms count as bonded within 1.22 times the sum of their covalent radii plus 0.1 Å, and hollows of different stacking aren't told apart.", "search": "The learned potential PET-MAD began 18 scans and 40 guesses with the bonds half made, and refined the lowest, which it also tried at 24 other places. Another learned potential climbed from 32 copies of the lowest tops. DFT tried 1 of the lowest paths, and a lower one may exist. Moves between sites and conformers are taken to be faster than the step. One calculator jumped between all these structures, which is the likely cause of any warning on its trajectory's energy.", "known_errors": ["Against 15 barriers of small molecules on Ru, Rh, Ir and NiAl, derived from measurements (three are those of functionals that match molecular beams, one of them RPBE), the mean absolute error was 0.41 eV (46% of the mean size) in rev-vdW-DF2, 0.50 (55%) in r²SCAN+rVV10, 0.35 (39%) in optB88-vdW and 0.16 (18%) in RPBE. On average rev-vdW-DF2 put the 7 from the gas 0.56 eV (77%) too low, the 5 splittings on the surface 0.29 eV (31%) too low and the 3 recombinations 0.28 eV (22%) too high. In rev-vdW-DF2, 29 differences between them of over 0.2 eV (0.87 on average) were 58% off, and 86% had the right sign. So rev-vdW-DF2 missed our pass mark (0.2 eV and 25%, with differences under 50% off and 85% right in sign). RPBE met it. Trends between faces are barely tested. No measured case had a halogen, a precursor or a large ligand, or was on Mo or a silicide.", "A random 162 steps were searched again on PET-MAD alone, about three times as hard and from another seed. In rev-vdW-DF2 its top was over 0.1 eV lower (about 14% of a typical barrier) in 24, and that much higher in 11. Only 10 of the lower ones were converged saddles that lead to the products, and those were at most 0.5 eV lower.", "As a test of the program alone, VASP made r²SCAN+rVV10 single points on the same structures for 1099 steps of smaller fragments without spin. Its barriers differed from our DFT code's by a mean 0.004 eV (0.6% of their mean size), and by at most 0.03."], "outcome": "The top is a saddle that was converged on DFT's forces, with a negative curvature along its mode. DFT relaxations from its two sides gave the structures before and after it. Those could stop at 0.05 eV/Å, so either may be a shelf and no true minimum.", "top_above_the_reactants_eV": {"rev-vdW-DF2": 0.59, "r²SCAN+rVV10": 0.61, "optB88-vdW": 0.56, "RPBE": 0.76, "range": "0.20 eV, 32% of their mean size (0.05 eV without RPBE)"}, "reaction_energy_eV": {"rev-vdW-DF2": -0.34, "r²SCAN+rVV10": -0.47, "optB88-vdW": -0.37, "RPBE": -0.57, "range": "0.23 eV, 53% of their mean size (0.13 eV without RPBE)", "signs": "agree"}, "rates": {"about": "By transition-state theory, at kT/h over the highest in free energy of the top and the two sides, with no tunnelling, diffusion or count of equivalent paths. Where two fragments meet, a constant is per site, and is to be multiplied by both coverages. The adsorbate's atoms vibrate harmonically on a rigid slab, with imaginary modes and those under 50 cm⁻¹ raised to that, which understates the entropy of what is loosely bound.", "°C": [200, 300, 400], "forward": {"rev-vdW-DF2_zero_point_change_to_the_top_eV": -0.05, "rev-vdW-DF2_prefactor_over_the_top_at_300_°C_per_s": "2.6e+12", "log10_rate_constant_per_s": {"rev-vdW-DF2": [6.6, 7.6, 8.4], "r²SCAN+rVV10": [6.4, 7.5, 8.3], "optB88-vdW": [6.9, 7.9, 8.6], "RPBE": [4.8, 6.2, 7.2], "range": [2.1, 1.7, 1.4], "range_without_RPBE": [0.5, 0.4, 0.3]}}, "backward": {"rev-vdW-DF2_zero_point_change_to_the_top_eV": 0.01, "rev-vdW-DF2_prefactor_over_the_top_at_300_°C_per_s": "1.2e+11", "log10_rate_constant_per_s": {"rev-vdW-DF2": [1.1, 2.8, 4.0], "r²SCAN+rVV10": [-0.4, 1.5, 2.9], "optB88-vdW": [1.1, 2.8, 4.0], "RPBE": [-3.1, -0.7, 1.0], "range": [4.2, 3.5, 3.0], "range_without_RPBE": [1.5, 1.3, 1.1]}}}, "in_rev-vdW-DF2": {"apart": {"CH3C(CH3)NC(CH3)N*": "C to 1 Co; N to 1 Co; N to 1 Co and 1 Si", "CH3C(CH3)N*": "N to 1 Co and 1 Si", "CH3CN*": "C to 1 Co; N to 1 Co and 1 Si"}, "along_the_path": {"before": {"eV_against_the_top_on_the_structures_mesh": -0.29, "parting_N10–C11_Å": 1.47, "bonded": "C to 1 Co; N to 1 Co and 1 Si; N to 1 Co"}, "top": {"eV_against_the_top_on_the_structures_mesh": 0.0, "parting_N10–C11_Å": 1.95, "bonded": "C to 1 Co; N to 1 Co and 1 Si; N to 1 Co"}, "after": {"eV_against_the_top_on_the_structures_mesh": -0.46, "parting_N10–C11_Å": 3.68, "bonded": "C to 1 Co; N to 1 Co and 1 Si; N to 1 Co"}}, "at_the_top": {"bonds_to_the_slab_Å": {"C5–Co(s)": [2.08], "N10–Si(s)": [1.84], "N10–Co(s)": [1.96], "N16–Co(s)": [1.84]}, "own_bonds_Å": {"C1–C5": 1.51, "C5–C6": 1.52, "C5–N10": 1.38, "C11–C12": 1.48, "C11–N16": 1.2}, "bader_charge_e": -1.1, "bader_charges_e": {"C1": 0.01, "C5": 0.33, "C6": 0.02, "N10": -1.33, "C11": 0.9, "C12": 0.07, "N16": -1.25}, "work_function_eV": {"clean": 4.79, "with_it": 4.03}, "d_band_centre_of_the_bonded_atoms_when_clean_eV": -1.05, "largest_move_of_a_slab_atom_Å": 0.17, "wavenumbers_cm-1": "244i 64 92 108 132 177 190 210 226 241 277 294 340 383 425 433 469 528 590 795 913 944 952 993 1010 1016 1042 1172 1284 1341 1345 1356 1404 1412 1419 1422 1428 1445 1897 2892 2898 2945 2965 2978 3014 3021 3022 3047", "structure_Å": "C1 0.00 0.00 2.59; H2 0.76 -0.53 2.01; H3 0.22 1.08 2.56; H4 0.09 -0.32 3.65; C5 -1.40 -0.29 2.10; C6 -2.47 0.34 2.98; H7 -2.43 1.43 2.88; H8 -2.28 0.11 4.05; H9 -3.48 0.00 2.72; N10 -1.69 -1.49 1.48; C11 -3.06 -2.57 2.33; C12 -2.39 -2.92 3.60; H13 -2.06 -2.04 4.16; H14 -3.08 -3.51 4.22; H15 -1.50 -3.53 3.37; N16 -4.05 -2.88 1.71; Co(s) -1.85 -0.13 0.08; Si(s) -0.74 -2.29 0.12; Co(s) -4.82 -3.22 0.07"}}, "doubts": ["Some of these results are doubtful; see the notes after them."], "notes_on_the_results": {"doubts": ["CH3C(CH3)NC(CH3)N* has a moment, but r²SCAN+rVV10 would make the whole slab a magnet. So that method ran without spin, and its energy includes rev-vdW-DF2's change with spin, of -0.00 eV."]}, "run_times": ["a search for a fragment's poses with the learned potential PET-MAD (112 atoms): 1,128 s on 16 vCPUs (AMD EPYC).", "a search for a step's saddles with the learned potential PET-MAD (112 atoms): 1,237 s on 16 vCPUs (AMD EPYC).", "rev-vdW-DF2 search for a saddle and its ends in our DFT code, with the learned potential PET-MAD choosing the steps (112 atoms): 570 s on 16 vCPUs (AMD EPYC).", "rev-vdW-DF2 relaxation of a slab in our DFT code (96 atoms): 26 s on 16 vCPUs (AMD EPYC).", "rev-vdW-DF2 single point on a slab in our DFT code, with a search for lower electronic states, 3 runs (96 to 112 atoms): 18 to 467 s each on 16 vCPUs (AMD EPYC).", "r²SCAN+rVV10 single point on a slab in our DFT code, with a search for lower electronic states, 2 runs (96 to 112 atoms): 173 to 384 s each on 16 vCPUs (AMD EPYC, Intel Xeon).", "optB88-vdW single point on a slab in our DFT code, with a search for lower electronic states, 2 runs (96 to 112 atoms): 42 to 89 s each on 16 vCPUs (AMD EPYC, Intel Xeon).", "RPBE single point on a slab in our DFT code, with a search for lower electronic states, 2 runs (96 to 112 atoms): 36 to 47 s each on 16 vCPUs (AMD EPYC).", "searches for saddles and their ends with a learned potential, and not DFT (112 atoms): 39 s on one shared H100.", "rev-vdW-DF2 force constants of an adsorbate by finite differences in our DFT code, 3 runs (112 atoms): 1,592 to 2,729 s each on 16 vCPUs (Intel Xeon)."]}